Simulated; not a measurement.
{"material": "amorphous SiO₂/largely crystalline HfO₂ with an oxide layer of 50% Nd and 50% U, at 3.6×10¹⁴ cations/cm²", "family": "thinner and thicker dipole layers between amorphous silica and largely crystalline hafnia", "design": {"dopant": "U", "codopant": "Nd", "share": 50, "cations": 4}, "added_cations_1e14_per_cm2": {"Nd": 1.81, "U": 1.81}, "method": "Learned potentials made this structure. NEP89 quenched the two films, and PET-MAD relaxed them, and then, with every mass set to 25 u, melted the middle of the stack at 5000 K, held it at 3200 K for 4.5 ps, cooled it to 1400 K in 9 ps and then to 100 K, and relaxed it. r²SCAN in our DFT code at 500 eV (PAW, Γ point, dipole correction) then relaxed it for up to 12 steps, towards 0.12 eV/Å. Atoms tagged 0 stayed where the potentials put them, and those tagged 2 moved as one body. The undoped stacks' and crystalline oxides' values were calculated beforehand in our DFT code, with the same PAW files. A threshold shift is the vacuum step of a blank, which is the same stack with a layer of HfO₂, less this stack's. The learned potential is poor for open 4f shells, so it melted La in place of Nd, and only the DFT relaxation tells the two apart. There Nd is trivalent, with its 4f electrons held in the core, so their levels are left out of the gap. The blank's layer has as many cations as this one. What HSE06 adds to the blank is taken from a blank with eight. No cell was tested for whether bonds still join the silica to the hafnia.", "check_against_measurements": "At this dose the method failed its check. With La, Al and Y, mean shifts from the blank were 0.165 V off, where predicting no shift gives 0.166, though the three came out in the measured order. From the stack with no layer, which wasn't the check's zero, they were 0.05 V off. The measured values were interpolated or scaled from other doses, and the other elements and quantities are unchecked at this one. No measured shift was compared for Nd. No measured shift was compared for U.", "limits": "There is no silicon channel, gate metal or fixed charge, and the layer was put at the interface by hand. The potentials have no explicit long-range electrostatics. PET-MAD's energies favour large dipoles more than r²SCAN's do, so it probably exaggerates differences between layers. The slab's free faces can set its gap. The melt's height is fixed by an assumed volume for each oxide, which the added thickness mostly repeats.", "note": "This is one small glass. Its step scatters from glass to glass by 0.6 to 1.2 V, depending on the layer, so only the mean of many is a prediction. A state's shares are as our DFT code divides it among the atoms, and another division would give other shares.", "caution": "Some of these results are doubtful; see the notes after them.", "zero_of_the_shifts": "The blank only adds HfO₂ to HfO₂, which should shift nothing, yet its vacuum step lies 0.21 ± 0.05 V from that of the stack with no layer, for an unknown cause. So the zero of these shifts is unsure by about that much, and those from the blank were mostly more negative than the measured ones.", "threshold_shift_of_all_cells_V": {"mean": -0.228, "standard_error": 0.063, "cells": 125, "mean_from_the_stack_with_no_layer": -0.016}, "left_out_of_the_mean_because": "the gap was under 0.2 eV", "r2SCAN": {"vacuum_step_hafnia_less_silica_eV": -2.516, "slab_gap_eV": 0.039, "highest_filled_state_shares": {"O": 0.93, "Si": 0.03, "Hf": 0.0, "U": 0.01, "Nd": 0.03}, "lowest_empty_state_shares": {"O": 0.11, "Si": 0.0, "Hf": 0.0, "U": 0.89, "Nd": 0.0}, "threshold_shift_V": 0.984, "largest_force_left_eV_per_angstrom": 0.465, "dopants": {"Nd": {"effective_coordination_number": 4.56, "oxygen_bond_angstrom": 2.337, "share_of_its_oxygens_on_Si": 0.82, "share_of_its_oxygens_on_Hf": 0.36}, "U": {"effective_coordination_number": 4.08, "oxygen_bond_angstrom": 1.99, "share_of_its_oxygens_on_Si": 0.12, "share_of_its_oxygens_on_Hf": 0.62}}, "Si_O_Si_bridges": 37, "oxygens_on_one_Si": 22, "O_O_bonds": 0}, "structure_from_the_learned_potentials": {"cell_angstrom": [10.5, 10.5, 28.0], "elements": "O O O O O O Si O Si Si Si O O O O O Si Si Si O O O O O O Si Si Si O O O Si O O O O Si O O O O Si O O O O Si Si O O Si Si O O Si O O O O O Si Si Si Si O O O Si O O O Si O O Hf O O Hf Hf Hf O O O Hf O O O O Hf O O O Hf O O Hf O O O O Hf O Hf O O Hf O O O O O O Hf Hf Hf O Hf Hf O O O Hf Hf O Hf O O O Hf O Hf O O O O O O O O Hf Hf O O Hf O O U Nd O O O O O O O U Nd", "tags": "0100011001001011101011011001110111101000011011110111000011000001101010102222111211211221221221212221112212222111221111111222111212112121212222111111111111111", "positions_angstrom": [[2.609, 7.785, 8.098], [9.11, 4.501, 17.304], [5.663, 5.964, 8.315], [4.306, 8.141, 6.15], [8.296, 1.01, 5.987], [8.886, 1.727, 17.3], [9.053, 2.525, 11.054], [8.242, 5.737, 7.31], [5.286, 4.387, 8.249], [1.404, 5.937, 10.688], [10.488, 8.053, 6.264], [6.395, 3.799, 7.24], [8.716, 9.704, 17.034], [2.153, 3.563, 5.53], [5.331, 3.718, 9.693], [3.934, 9.206, 10.415], [5.688, 4.23, 15.97], [8.825, 5.439, 5.824], [2.766, 8.36, 9.659], [3.838, 4.085, 7.587], [5.285, 1.091, 10.229], [3.049, 3.549, 13.82], [0.274, 1.742, 5.82], [7.41, 2.681, 10.892], [4.38, 3.959, 16.91], [6.728, 1.001, 6.317], [0.624, 3.317, 6.064], [3.666, 0.954, 18.329], [8.124, 7.055, 9.344], [9.397, 1.005, 10.604], [6.477, 1.127, 7.945], [5.948, 0.114, 9.075], [1.675, 4.702, 9.711], [9.6, 9.082, 9.906], [7.432, 10.113, 9.5], [6.797, 8.0, 7.334], [0.852, 3.388, 9.225], [1.538, 8.068, 5.746], [9.853, 0.628, 8.014], [2.889, 5.972, 6.075], [6.051, 10.086, 5.893], [0.525, 0.252, 14.595], [1.677, 2.083, 9.645], [4.785, 4.361, 5.17], [4.978, 2.863, 12.07], [10.489, 6.628, 10.312], [4.474, 2.841, 13.602], [9.065, 10.492, 9.4], [9.567, 6.902, 5.526], [9.876, 3.456, 10.005], [9.693, 7.603, 9.318], [9.276, 6.008, 14.728], [9.976, 4.324, 5.494], [4.895, 9.647, 8.215], [7.15, 6.618, 8.127], [6.222, 2.207, 5.333], [8.953, 6.828, 16.191], [1.567, 9.432, 9.843], [7.487, 4.775, 5.061], [0.604, 3.731, 7.618], [3.409, 4.463, 6.053], [5.507, 8.925, 6.896], [6.265, 3.812, 5.619], [5.822, 2.588, 10.714], [4.34, 8.848, 14.037], [0.049, 7.833, 7.916], [9.384, 2.722, 12.612], [2.859, 7.511, 6.515], [1.406, 5.387, 12.222], [9.984, 9.557, 5.915], [5.057, 1.419, 17.58], [9.77, 0.587, 6.408], [8.906, 3.588, 20.925], [1.914, 8.839, 20.932], [7.157, 10.253, 21.41], [3.657, 1.193, 22.939], [7.103, 4.755, 19.199], [1.983, 5.226, 14.039], [8.882, 3.204, 18.837], [5.408, 2.34, 22.513], [1.738, 7.082, 16.995], [0.173, 2.188, 18.907], [3.662, 8.884, 22.89], [8.877, 8.84, 15.062], [5.918, 9.546, 17.006], [1.91, 6.117, 21.122], [7.16, 6.444, 22.934], [1.784, 10.334, 13.721], [7.158, 5.003, 21.409], [1.909, 3.589, 20.928], [5.617, 3.638, 14.482], [5.412, 3.586, 20.926], [3.658, 10.252, 21.414], [8.21, 4.879, 14.481], [8.908, 8.837, 20.928], [3.407, 5.8, 17.27], [0.16, 6.444, 22.937], [5.407, 0.866, 21.125], [7.159, 1.194, 22.935], [0.37, 1.614, 15.465], [0.227, 5.786, 17.457], [0.265, 4.688, 19.284], [8.908, 2.341, 22.51], [3.66, 3.635, 22.884], [3.372, 6.123, 15.232], [1.911, 7.588, 22.514], [1.909, 0.867, 21.124], [0.158, 1.195, 22.937], [3.661, 6.442, 22.935], [5.974, 5.823, 16.242], [4.468, 1.269, 14.031], [3.68, 2.222, 19.383], [0.159, 10.254, 21.413], [3.659, 5.003, 21.408], [7.53, 5.842, 17.495], [7.1, 2.153, 19.108], [1.899, 3.28, 18.898], [5.402, 3.318, 18.78], [4.293, 7.256, 18.199], [1.596, 7.412, 13.946], [6.796, 3.517, 16.911], [5.41, 7.589, 22.51], [1.909, 2.34, 22.512], [0.158, 8.885, 22.888], [8.884, 8.707, 18.859], [3.881, 10.082, 19.144], [7.039, 8.903, 14.485], [8.909, 0.864, 21.122], [7.092, 0.735, 17.575], [5.407, 8.838, 20.926], [5.429, 8.661, 18.774], [3.4, 9.603, 16.261], [5.41, 6.115, 21.12], [10.453, 10.002, 19.111], [7.156, 8.886, 22.885], [0.231, 5.269, 15.112], [7.159, 3.637, 22.886], [9.521, 10.432, 14.031], [0.156, 3.636, 22.884], [0.159, 5.004, 21.41], [8.91, 7.589, 22.513], [8.91, 6.116, 21.123], [7.172, 10.002, 19.263], [0.151, 0.66, 17.483], [6.872, 0.972, 15.456], [2.598, 7.002, 10.562], [2.468, 8.427, 15.191], [8.718, 2.672, 14.721], [3.667, 4.74, 19.213], [9.391, 7.336, 13.837], [0.556, 9.61, 15.88], [7.131, 7.499, 18.529], [9.741, 7.009, 18.628], [2.2, 1.255, 17.682], [1.798, 4.442, 17.265], [5.468, 10.142, 14.908], [2.536, 0.465, 11.009]]}, "structure_after_r2SCAN": {"cell_angstrom": [10.5, 10.5, 28.0], "elements": "O O O O O O Si O Si Si Si O O O O O Si Si Si O O O O O O Si Si Si O O O Si O O O O Si O O O O Si O O O O Si Si O O Si Si O O Si O O O O O Si Si Si Si O O O Si O O O Si O O Hf O O Hf Hf Hf O O O Hf O O O O Hf O O O Hf O O Hf O O O O Hf O Hf O O Hf O O O O O O Hf Hf Hf O Hf Hf O O O Hf Hf O Hf O O O Hf O Hf O O O O O O O O Hf Hf O O Hf O O U Nd O O O O O O O U Nd", "tags": "0100011001001011101011011001110111101000011011110111000011000001101010102222111211211221221221212221112212222111221111111222111212112121212222111111111111111", "positions_angstrom": [[2.609, 7.785, 8.098], [9.718, 5.003, 17.068], [5.663, 5.964, 8.315], [4.306, 8.141, 6.15], [8.296, 1.01, 5.987], [9.529, 2.202, 16.981], [9.07, 2.556, 10.975], [8.242, 5.737, 7.31], [5.286, 4.387, 8.249], [1.42, 5.938, 10.633], [10.488, 8.053, 6.264], [6.395, 3.799, 7.24], [9.37, 10.174, 16.713], [2.153, 3.563, 5.53], [5.289, 3.719, 9.704], [4.001, 9.145, 10.394], [6.143, 4.599, 15.62], [8.825, 5.439, 5.824], [2.802, 8.337, 9.65], [3.838, 4.085, 7.587], [5.306, 1.066, 10.199], [3.392, 3.913, 13.744], [0.274, 1.742, 5.82], [7.441, 2.686, 10.745], [4.889, 4.253, 16.592], [6.728, 1.001, 6.317], [0.624, 3.317, 6.064], [4.323, 1.382, 18.006], [8.126, 7.058, 9.349], [9.403, 1.013, 10.616], [6.477, 1.127, 7.945], [5.985, 0.082, 9.05], [1.71, 4.677, 9.711], [9.636, 9.081, 9.918], [7.463, 10.104, 9.5], [6.797, 8.0, 7.334], [0.883, 3.38, 9.19], [1.538, 8.068, 5.746], [9.853, 0.628, 8.014], [2.889, 5.972, 6.075], [6.051, 10.086, 5.893], [1.081, 0.695, 14.239], [1.719, 2.078, 9.564], [4.785, 4.361, 5.17], [5.1, 2.725, 12.071], [10.501, 6.619, 10.287], [4.767, 3.118, 13.579], [9.102, 10.494, 9.404], [9.567, 6.902, 5.526], [9.903, 3.456, 9.931], [9.692, 7.604, 9.306], [9.788, 6.489, 14.573], [9.976, 4.324, 5.494], [4.895, 9.647, 8.215], [7.15, 6.618, 8.127], [6.222, 2.207, 5.333], [9.604, 7.356, 16.039], [1.629, 9.423, 9.89], [7.487, 4.775, 5.061], [0.604, 3.731, 7.618], [3.409, 4.463, 6.053], [5.507, 8.925, 6.896], [6.265, 3.812, 5.619], [5.863, 2.566, 10.644], [4.893, 9.433, 13.58], [0.049, 7.833, 7.916], [9.345, 2.917, 12.513], [2.859, 7.511, 6.515], [1.456, 5.451, 12.194], [9.984, 9.557, 5.915], [5.742, 1.853, 17.311], [9.77, 0.587, 6.408], [9.551, 4.038, 20.577], [2.558, 9.289, 20.584], [7.802, 10.702, 21.062], [4.302, 1.643, 22.591], [7.675, 5.213, 18.81], [2.396, 5.62, 13.826], [9.574, 3.656, 18.525], [6.053, 2.79, 22.165], [2.415, 7.548, 16.571], [0.872, 2.657, 18.515], [4.307, 9.334, 22.542], [9.448, 9.308, 14.776], [6.536, 10.005, 16.707], [2.555, 6.567, 20.774], [7.804, 6.893, 22.586], [2.308, 10.823, 13.295], [7.803, 5.452, 21.061], [2.554, 4.039, 20.58], [6.007, 4.062, 14.12], [6.056, 4.036, 20.578], [4.303, 10.702, 21.066], [8.59, 5.455, 14.577], [9.553, 9.287, 20.58], [4.114, 6.266, 16.885], [0.805, 6.893, 22.589], [6.052, 1.315, 20.777], [7.804, 1.644, 22.587], [0.902, 2.063, 15.098], [0.873, 6.308, 17.195], [0.912, 5.117, 18.953], [9.552, 2.79, 22.162], [4.305, 4.085, 22.536], [3.942, 6.624, 14.804], [2.556, 8.038, 22.166], [2.554, 1.317, 20.776], [0.803, 1.645, 22.589], [4.305, 6.891, 22.587], [6.263, 6.208, 16.006], [4.826, 1.725, 14.417], [4.302, 2.647, 19.062], [0.804, 10.704, 21.065], [4.304, 5.452, 21.061], [8.035, 6.187, 17.027], [7.767, 2.625, 18.765], [2.582, 3.768, 18.536], [6.033, 3.742, 18.465], [4.929, 7.679, 17.936], [2.068, 7.796, 13.545], [7.376, 3.988, 16.479], [6.054, 8.039, 22.162], [2.554, 2.79, 22.164], [0.803, 9.335, 22.54], [9.571, 9.118, 18.516], [4.555, 10.507, 18.808], [7.543, 9.243, 14.299], [9.554, 1.314, 20.774], [7.759, 1.16, 17.28], [6.052, 9.287, 20.578], [6.111, 9.058, 18.452], [4.08, 9.81, 15.896], [6.054, 6.564, 20.772], [11.064, 10.514, 18.779], [7.801, 9.336, 22.537], [0.699, 5.683, 14.917], [7.804, 4.086, 22.539], [10.089, 10.811, 13.701], [0.801, 4.086, 22.536], [0.803, 5.454, 21.062], [9.554, 8.039, 22.166], [9.554, 6.566, 20.775], [7.824, 10.428, 18.938], [0.819, 1.11, 17.137], [7.544, 1.39, 15.142], [2.641, 6.972, 10.539], [3.068, 8.779, 14.745], [9.234, 3.177, 14.658], [4.32, 5.182, 18.86], [9.876, 7.749, 13.606], [1.216, 10.054, 15.502], [7.844, 7.893, 18.111], [10.786, 7.643, 18.476], [2.882, 1.641, 17.298], [2.444, 4.972, 16.924], [6.067, 10.568, 14.631], [2.708, 0.549, 10.831]]}, "notes_on_the_results": {"known_limit": "Where our DFT code holds a lanthanide's 4f shell in the core, it uses pslibrary's PAW files with an added f projector. That projector was set by agreement with VASP, so a repeat in VASP isn't wholly independent. "}, "run_times": ["melt and quench of 2 cells with the learned potential PET-MAD, 64 runs (157 atoms): 1,991 to 5,179 s each on 4 vCPUs (AMD EPYC, Intel Xeon).", "r²SCAN relaxation in our DFT code, 126 runs (157 atoms): 367 to 2,082 s each on 16 vCPUs (AMD EPYC, Intel Xeon).", "HSE06 single point in our DFT code, 4 runs (157 atoms): 545 to 947 s each on 16 vCPUs (AMD EPYC)."]}